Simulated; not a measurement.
{"formula": "Hf3Co4Zn", "space_group": "R-3m", "property": "orbital make-up of the electronic states", "method": {"name": "r²SCAN, with Löwdin's projections of the states", "program": "our DFT code", "known_error": "In our tests on 61 crystals, our DFT code and VASP agreed within 0.05 eV on a centre and 1 point on a share nine times in ten, but another choice of orbitals often changes a share by 10 to 60% of itself, and typically moves a centre by 0.1 eV, or by 0.3 for an early metal's d and 0.7 for a metal's p."}, "notes": ["Our DFT code projects the states on free atoms' orbitals, made orthogonal by Löwdin's method, and our own script averages over energy, so counts and shares are approximate.", "A shell's centre is the mean energy of the middle 80% of its filled states, over all its element's atoms, and its marks are the means around their 10% and 90% points. Its count includes its share of the bonds, so a formally empty shell has one too.", "In our tests against measurement (in arXiv:1505.05245 and arXiv:2007.11150), r²SCAN put the d states of Zn and Cd 1.6 to 3.2 eV too high.", "Energies are from the Fermi level, and states are counted down to −12 eV, or −17 for Hf 5d and Zn 3d. A shell may have gaps between its marks, so its centre is a mean and needn't be a level. Weight in a distant band can pull a mark far out, and the centre too.", "Densities of states are of both spins, and are converged to about 5%, except beside narrow peaks and in dips. Those at the Fermi level are averaged over about 0.1 eV, so beside a steep edge they take in its tail.", "The rest of the states lies in shells that aren't named, such as most elements' outer s, or in no orbital, as between the atoms. Most metals' empty p shells aren't projected on, so their neighbours' counts and shares take in part of that weight.", "These states are calculated without spin–orbit coupling, which would split Hf 5d.", "The remaining notes are on the crystal's structure and ground state.", "r²SCAN puts the magnetic metals Cr, Fe and Co too low in energy beside many of their compounds, so one that has been made can seem unstable, most of all where that element is among its competing phases.", "r²SCAN can give a metal moments that are too large, or that the real one lacks, and can choose the wrong order."], "values": {"filled_shells": {"Hf 5d": {"electrons_per_atom": 3.3, "centre_eV": -2.49, "lower_mark_eV": -4.6, "upper_mark_eV": -0.7}, "Co 3d": {"electrons_per_atom": 7.9, "centre_eV": -1.93, "lower_mark_eV": -3.4, "upper_mark_eV": -0.8}, "Zn 3d": {"electrons_per_atom": 9.9, "centre_eV": -6.94, "lower_mark_eV": -7.0, "upper_mark_eV": -6.7}}, "states_at_the_fermi_level_per_eV_per_atom": 0.33, "mean_states_per_eV_per_atom_in_ranges_from_the_fermi_level": {"−1.5 to 0 eV": 1.18, "−0.3 to 0 eV": 0.47, "0 to 0.3 eV": 0.3, "0 to 1.5 eV": 0.51}, "shares_at_the_fermi_level_percent": {"Hf 5d": 39, "Co 3d": 29, "the rest": 32}, "states_at_the_fermi_level_per_eV_per_atom_of_its_element": {"Hf 5d": 0.34, "Co 3d": 0.2, "Zn 3d": 0.007}}, "structure": {"cell": {"a": 4.349, "c": 21.427}, "sites": [["Hf", "3a", 0, 0, 0], ["Hf", "6c", 0, 0, 0.2432], ["Co", "6c", 0, 0, 0.1225], ["Co", "6c", 0, 0, 0.3739], ["Zn", "3b", 0, 0, 0.5]], "relaxed_in": "r²SCAN", "starting_structure": "a calculated one from the Alexandria database"}, "ground_state": {"method": "r²SCAN", "program": "our DFT code", "energy_above_hull_meV_per_atom": 6, "magnetic_order": "ferromagnetic"}, "notes_on_the_results": {"notes": ["Within 1.5 eV of the Fermi level the density of states, per eV and atom and averaged over about 0.1 eV, is highest (2.14) at the lower end of that range. Within 1.5 eV of the Fermi level it is lowest (0.25) at +0.45 eV."]}, "run_times": {"this_property": ["Our DFT code, r²SCAN single point with density of states (8 atoms, 10×10×10 k-mesh, 18×18×18 k-mesh for the density of states, spin-polarised): 98 s on 16 vCPUs (AMD EPYC)."]}}